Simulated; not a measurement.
{"formula": "Sr2CaWO6", "space_group": "P2_1/c", "property": "the gap's shift by zero-point motion and by warming, and its slope", "method": {"name": "the gap with temperature, starting from the crystal as relaxed in r²SCAN", "program": "VASP 6.6.1; our DFT code; the learned potential PET-OMAD; the learned potential PET-MAD", "settings": {"functional": "r2SCAN"}, "run_in": "r²SCAN", "by_quantity": ["band gap: r²SCAN's gap plus its shift to 300 K, by r²SCAN's harmonic phonons, and in part a learned potential's expansion of a structure that it relaxed and DFT didn't", "slope of the gap with temperature, zero-point shift of the gap: r²SCAN's harmonic phonons, and in part a learned potential's expansion of a structure that it relaxed and DFT didn't"], "in_general": "Second-order perturbation theory (Allen, Heine and Cardona, non-adiabatic) shifts the ground state's band edges by PBEsol's or r²SCAN's harmonic phonons, corrected for long polar waves. Thermal expansion comes from a learned potential, which relaxes the crystal itself, and its effect from the ground state's method. Anharmonicity, spin–orbit coupling and excitons are omitted. PBE's zero-point shifts mostly lie within 25% of measured ones (Miglio and others, 2020), and slopes are usually too gentle. A run that names no functional takes r²SCAN where the tool allows that for the crystal, and otherwise PBEsol. In our tests on 15 crystals, r²SCAN's zero-point shifts were 40% over measured ones at the median. PBEsol's shifts are ABINIT's or Quantum ESPRESSO 7.5's, with our own pseudopotentials. r²SCAN's are VASP's, from displaced supercells. Our scripts join the sums and work out α, the expansion, supercells' force constants and, outside ABINIT, the longest waves."}, "caution": "Some of these results are doubtful; see the notes after them.", "values": {"zero-point_shift_of_the_gap_with_r²SCAN's_phonons_in_meV": -637, "shift_of_the_gap_at_300_K_from_the_static_crystal's_with_r²SCAN's_phonons_in_meV": -784, "change_of_the_gap_with_temperature_near_300_K_with_r²SCAN's_phonons_in_meV/K": -0.81, "change_of_the_gap_with_temperature_near_300_K_at_a_fixed_lattice_with_r²SCAN's_phonons_in_meV/K": -0.795, "zero-point_shift_of_the_gap_at_a_fixed_lattice_with_r²SCAN's_phonons_in_meV": -628, "shift_of_the_gap_at_300_K_at_a_fixed_lattice_with_r²SCAN's_phonons_in_meV": -774, "band_gap_at_300_K_with_r²SCAN's_phonons_in_eV": 2.81, "Fröhlich_coupling_α_of_the_more_strongly_coupled_carrier_with_r²SCAN's_phonons": 11.3}, "structure": {"cell": {"a": 5.759, "b": 5.876, "c": 10.026, "beta": 125.22}, "sites": [["Sr", "4e", 0.2391, 0.0426, 0.7485], ["Ca", "2a", 0, 0, 0], ["W", "2d", 0.5, 0, 0.5], ["O", "4e", 0.1918, 0.1874, 0.4602], ["O", "4e", 0.2691, 0.7325, 0.4524], ["O", "4e", 0.3557, 0.0271, 0.2733]], "relaxed_in": "r²SCAN", "starting_structure": "a measured one from the Crystallography Open Database"}, "notes_on_the_results": {"notes": ["The gap with temperature, by the non-adiabatic theory of Allen, Heine and Cardona in VASP, with r²SCAN's electrons and harmonic phonons in the ground state's own cell. Between the ground state's band edges this calculation has a gap of 3.57 eV.", "At a fixed lattice, zero-point motion moves the valence edge (at a point near k = (0.02, 0.37, 0.22)) by +411 meV and the conduction edge (at Γ) by −217, and so the gap by −628. At 300 K these are +531, −244 and −774 meV.", "For comparison, the long-range field of polar phonons alone would bind a hole by 763 meV (α = 11, with ⟨√m⟩² = 15 electron masses), and an electron by 206 meV (α = 3.1, with ⟨√m⟩² = 1.1 electron masses). That is Fröhlich's αħω, with ε∞ = 4.0, ε₀ = 18.8 and a mean polar phonon of 68 meV. The Born charges and ε∞ are by perturbation theory in our DFT code, with r²SCAN.", "The phonons' mean energy is 40 meV. The atoms' root mean square displacements along one axis at 0 and 300 K are, in pm: O 5.9 and 9.3; Ca 4.3 and 7.1; Sr 4.2 and 8.9; W 2.7 and 5.7.", "The thermal expansion is by the quasi-harmonic approximation to first order, in the learned potential PET-OMAD, on a structure that the potential relaxed and DFT didn't. Put on the ground state's own cell, it changes the volume by +0.69% at 0 K and +1.18% at 300 K, by which temperature it has changed a by +0.66%, b by −0.05% and c by +0.67%. In r²SCAN that moves the gap by −9 and −10 meV, with a slope of −0.015 meV/K near 300 K. A second learned potential, PET-MAD, gives its own expansion, likewise of a structure that it relaxed, by which the gap in r²SCAN moves by −9 and −11 meV, with a slope of −0.017 meV/K. Such potentials' expansions are typically 10 to 20% off measurement, and they often err on which axis expands more.", "In all, the gap lies −637 meV from the static crystal's at 0 K, and −784 meV at 300 K. Near 300 K it changes by −0.810 meV/K: −0.795 by vibrations and −0.015 by expansion. With r²SCAN's static gap of 3.59 eV, that leaves 2.81 eV at 300 K.", "The phonons were calculated in one supercell, of 80 atoms and with one wave vector for its electrons, and interpolated to a mesh of 14×16×8, with a correction for longer polar waves. Halving that mesh moves the shifts at 0 and 300 K by 6 and 7 meV, and the slope by 0.02 meV/K. Another valley lies close to the valence edge, and may shift differently. A hole couples so strongly that it may well trap itself, which this theory leaves out. The sum's broadening, of 20 meV, makes the polar phonons' part of the slope a tenth or two too steep. Spin–orbit coupling is left out, which with W can change an edge and its shift."], "on_the_method": {"caveats": ["Another valley lies close to the valence edge, and may shift differently. A hole couples so strongly that it may well trap itself, which this theory leaves out.", "A second learned potential, PET-MAD, gives its own expansion, likewise of a structure that it relaxed, by which the gap in r²SCAN moves by −9 and −11 meV, with a slope of −0.017 meV/K. Such potentials' expansions are typically 10 to 20% off measurement, and they often err on which axis expands more."]}}, "run_times": {"this_calculation": ["Our DFT code, r²SCAN single point (20 atoms, 36 k-points): 10 s on 4 vCPUs (Intel Xeon).", "Our DFT code, r²SCAN single point, 7 runs (20 atoms, 150 k-points): 8 to 17 s each on 16 vCPUs, summing to 79 s.", "Our DFT code, r²SCAN DFPT permittivity and Born charges with their ground state (20 atoms, 36 k-points, further k-points of its own for the field's response): 23 s on 16 vCPUs (AMD EPYC).", "The learned potential PET-OMAD, relaxation, and quasi-harmonic phonons in supercells (20-atom unit cell): 2.8 min on 16 vCPUs (AMD EPYC).", "Our DFT code, r²SCAN single point with band energies, 9 runs (20 atoms, 36 k-points): from 8 s to 37 s (both of those: bands at 60 k-points) on 16 vCPUs, summing to 2.4 min.", "Our DFT code, r²SCAN single point with band energies, 3 runs (20 atoms, 36 k-points): from 14 s (bands at 5 k-points) to 17 s (bands at 20 k-points) on 4 vCPUs (Intel Xeon), summing to 47 s.", "The learned potential PET-MAD, relaxation, and quasi-harmonic phonons in supercells (20-atom unit cell): 3.1 min on 16 vCPUs (AMD EPYC)."]}}